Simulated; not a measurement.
{"what": "The least recoil energy that knocks O off a surface, as in sputtering and in the ion step of plasma atomic layer etching", "surface": "α-quartz SiO₂(0001) with 9.7 F per nm²", "kick": "It's given to the O atom, along the outward normal.", "series": "Other records change the material, its ending, the modifier, its coverage, the kicked atoms or the angle.", "method": "Born–Oppenheimer molecular dynamics in plane-wave PAW DFT, with r²SCAN in VASP, a cutoff of 400 eV and no dipole correction. It has Γ alone, Gaussian smearing of 0.08 eV, whose free energy it follows, and the PAW files F, H, O and Si.", "search": "The kicked atoms are given one common velocity, and the rest start still, at 0 K. Velocity Verlet moves them on VASP's forces, with no thermostat and a time step that keeps each move under about 0.1 Å. As bonds stretch, the electrons are solved again from spin-polarised starts, and a lower state is taken. A trial near the threshold then goes back to about where that state became the lower. The energy that it still gains is added to the outward motion of the kicked atoms and their ligands. A trial ends once the leading atom has turned back, or has come clear, with whatever it carries, by 2.5 Å more than the covalent radii's sum and at least 4 Å, or by 0.8 Å less once it's over the whole slab and pulled by under 0.2 eV/Å. One that does neither in 1.6 ps or 700 steps, or that nears the slab's next image, counts as not leaving. One that is clear counts as leaving if it has energy to spare. That is its kinetic energy along the normal, less the binding that remains and the numerical drift of the total energy, of which a hot molecule, or one with atoms that weren't kicked, is charged only its rise's share. The binding comes from the slab and the fragment calculated apart, each neutral and as it stands. Kicks are tried until one that takes it off and one that doesn't lie within 6%. That assumes that a stronger kick never does less, which can fail where the atom runs into others or can take them with it. Where that seemed likely, a weaker kick was tried too.", "limits": "This is one site and one direction, and counts only the first flight. What leaves is taken to be neutral, and the electrons stay in their lowest state that was found. Their total spin is free to change, which a real flight may be too quick for, and would then cost more. There are no vibrations, which would spread the threshold, and no spin–orbit coupling, which would lower it for a heavy open-shell atom. It isn't the ion energy at which sputtering begins, since an ion passes on only part of its energy, and that has to be turned outwards.", "check_against_measurements": "Three thresholds in r²SCAN were checked against electron-beam damage. A threshold's largest part is the energy to free an atom, which was checked by 24 elements' cohesive energies, without zero-point or spin–orbit terms. In r²SCAN those are a mean of 0.36 eV (6%) off, and the differences between elements 0.51 eV (25%), of which 94% have the right sign. The three thresholds meet the marks that were set beforehand, and those differences miss theirs, of 20%. Neither check has a surface of this sort, so it's unchecked.", "slab": "F₁₄H₁₄O₇₀Si₃₅, over 144 Å². The slab was cut from the bulk crystal, with five planes of Si. Its lowest layers are held at the bulk's places, and their cut bonds are capped with OH. Its top was annealed with the learned potential PET-MAD-S 1.6, and r²SCAN+rVV10 then chose among several forms. Its highest filled level lies at its back. Its lattice is r²SCAN+rVV10's, from our DFT code. Its free atoms were relaxed in r²SCAN in VASP, to a largest force of 0.03 eV/Å.", "threshold_in_r²SCAN": {"eV": 12.3, "between_eV": [11.96, 12.62], "found": "as the middle of those two kicks, to within 2.7%", "the_O_leaves_just_above_it_as": "O", "ratio_to_the_frozen_removal_energy": 1.29}, "the_kicked_atoms": {"about": "In r²SCAN, before the kick. Bonds are judged by distance, up to 1.25 times the covalent radii's sum, but none is counted between a compound's cations, and only one for an H on a non-metal. Bader's charges scatter by about 0.1 e between like atoms.", "kicked_mass_Da": 16.0, "depth_of_the_O_under_the_highest_atom_Å": 1.87, "bonds_to_the_rest_Å": {"O–Si": [1.6, 1.61]}, "Bader_charges_e": {"the_kicked_O": -1.61, "mean_of_the_atoms_that_hold_it": {"Si": 3.25}}, "the_slab's_gap_on_these_k_points_eV": 6.63}, "frozen_removal_energy": {"about": "The energy to take the kicked atoms far away with every atom frozen, theirs and the slab's, as single points on the r²SCAN structure. The slab and the free atoms are each neutral, and each the lowest that a few starting spins led to. The other methods start from r²SCAN's electronic states, and only rVV10 has long-range dispersion. Nothing relaxes, so it's more than a desorption energy.", "eV": {"r²SCAN": 9.51, "r²SCAN+rVV10": 9.58, "PBEsol": 9.66, "RPBE": 8.73, "HSE06": 9.28}, "the_methods": "agree that it costs energy", "spread_eV": 0.93, "spread_%_of_r²SCAN's": 9.7, "moments_in_r²SCAN_μB": {"free O": 2, "the slab that is left": 0.0}}, "trials_in_r²SCAN": [{"kick_eV": 11.96, "outcome": "the O turned back", "after_fs": 71, "steps_calculated": 43, "highest_rise_Å": 2.81, "gained_by_changes_of_spin_state_eV": 0.04, "drift_of_the_total_energy_%_of_the_kick": 0.8}, {"kick_eV": 12.62, "outcome": "O leaves", "after_fs": 121, "steps_calculated": 62, "highest_rise_Å": 4.63, "kinetic_energy_along_the_normal_eV": 0.35, "binding_that_remains_eV": 0.03, "spare_eV": 0.2, "gained_by_changes_of_spin_state_eV": 0.08, "drift_of_the_total_energy_%_of_the_kick": 1.0}, {"kick_eV": 13.62, "outcome": "O leaves", "after_fs": 55, "steps_calculated": 47, "highest_rise_Å": 3.76, "kinetic_energy_along_the_normal_eV": 1.95, "binding_that_remains_eV": 0.11, "spare_eV": 1.75, "gained_by_changes_of_spin_state_eV": 0.04, "drift_of_the_total_energy_%_of_the_kick": 0.7}], "the_slowest_flight_that_left": {"about": "In r²SCAN, after the kick of 12.62 eV. The rise, the kinetic energy and the pull are along the normal, for the centre of mass of the kicked atoms with any ligands that hung on them, less any that have broken away. Their moment is that within the PAW spheres, which hold only part of it.", "columns": ["fs", "rise_Å", "kinetic_energy_eV", "the_cell's_potential_energy_eV", "pull_back_eV_per_Å", "moment_μB"], "rows": [[4.5, 0.54, 10.31, 2.18, 6.38, 0.0], [9.67, 1.06, 6.76, 5.15, 7.21, 0.0], [16.24, 1.56, 3.57, 7.76, 4.51, 0.44], [25.05, 2.07, 2.27, 8.88, 2.01, 1.19], [34.27, 2.51, 1.47, 9.96, 1.66, 1.31], [48.98, 3.03, 0.73, 10.77, 1.13, 1.4], [69.94, 3.55, 0.42, 10.46, 0.15, 1.58], [90.94, 4.0, 0.37, 10.44, 0.04, 1.57], [114.94, 4.5, 0.35, 10.3, 0.04, 1.57]], "hardest_pull_eV_per_Å": 7.22, "at_a_rise_of_Å": 1.14, "as_O_comes_clear": {"angle_from_the_normal_deg": 28, "kinetic_energy_of_its_sideways_motion_eV": 0.1, "kinetic_energy_of_the_slab_eV": 2.38, "largest_move_of_an_atom_of_the_slab_Å": 1.28}}, "least_energy_of_a_particle_that_could_give_the_kick": {"about": "By the kinematics of one elastic head-on collision, from the r²SCAN threshold. They hold only for one direct hit from behind the atom, as by an electron that has crossed a thin foil, and aren't thresholds for a plasma's ions.", "an_ion_eV": {"He": 19.2, "Ne": 12.5, "Ar": 15.0, "Kr": 22.8, "Xe": 31.7}, "an_electron_keV": 82.9}, "tests_of_the_method": {"The frozen removal energy in r²SCAN on a shifted 2×2 mesh": {"eV": 9.51, "difference_eV": 0.0, "difference_%": 0.0}}, "structure": {"about": "In Å, with atoms counted from 0.", "cell": [[12.878, 0.0, 0.0], [-6.439, 11.153, 0.0], [0.0, 0.0, 23.5]], "symbols": ["Si", "Si", "Si", "Si", "Si", "Si", "Si", "O", "O", "O", "O", "O", "O", "O", "O", "O", "O", "O", "O", "O", "O", "Si", "Si", "Si", "Si", "Si", "Si", "Si", "O", "O", "O", "O", "O", "O", "O", "O", "O", "O", "O", "O", "O", "O", "Si", "Si", "Si", "Si", "Si", "Si", "Si", "O", "O", "O", "O", "O", "O", "O", "O", "O", "O", "O", "O", "O", "O", "Si", "Si", "Si", "Si", "Si", "Si", "Si", "O", "O", "O", "O", "O", "O", "O", "O", "O", "O", "O", "O", "O", "O", "Si", "Si", "Si", "Si", "Si", "Si", "Si", "O", "O", "O", "O", "O", "O", "O", "O", "O", "O", "O", "O", "O", "O", "H", "H", "H", "H", "H", "H", "H", "H", "H", "H", "H", "H", "H", "H", "F", "F", "F", "F", "F", "F", "F", "F", "F", "F", "F", "F", "F", "F"], "positions": [[-0.493, 2.562, 3.098], [-1.413, 7.342, 3.098], [4.106, 0.968, 3.098], [3.186, 5.748, 3.098], [2.267, 10.528, 3.098], [7.786, 4.155, 3.098], [6.866, 8.935, 3.098], [0.478, 3.7, 3.697], [-0.442, 8.48, 3.697], [5.077, 2.107, 3.697], [4.157, 6.887, 3.697], [9.677, 0.514, 3.697], [8.757, 5.293, 3.697], [-5.042, 10.073, 3.697], [-2.709, 11.097, 4.291], [2.81, 4.724, 4.291], [1.891, 9.504, 4.291], [7.41, 3.131, 4.291], [6.49, 7.911, 4.291], [-0.869, 1.538, 4.291], [-1.789, 6.317, 4.291], [-3.974, 10.299, 4.89], [1.545, 3.926, 4.89], [0.625, 8.706, 4.89], [6.144, 2.333, 4.89], [5.224, 7.113, 4.89], [10.744, 0.739, 4.89], [-3.054, 5.519, 4.89], [2.036, 2.522, 5.51], [1.113, 7.302, 5.511], [6.633, 0.928, 5.51], [5.71, 5.707, 5.51], [4.793, 10.488, 5.51], [10.312, 4.114, 5.509], [-3.488, 8.894, 5.51], [-4.667, 11.143, 6.086], [0.852, 4.77, 6.086], [-0.069, 9.55, 6.085], [5.45, 3.176, 6.086], [4.531, 7.957, 6.086], [10.05, 1.582, 6.086], [9.128, 6.362, 6.085], [1.723, 1.478, 6.703], [0.802, 6.257, 6.705], [-0.118, 11.037, 6.704], [5.4, 4.664, 6.704], [4.481, 9.444, 6.704], [10.0, 3.07, 6.703], [-3.799, 7.85, 6.704], [0.267, 1.738, 7.341], [-0.653, 6.517, 7.346], [4.866, 0.145, 7.345], [3.945, 4.922, 7.348], [3.027, 9.705, 7.347], [8.545, 3.33, 7.345], [7.624, 8.11, 7.346], [2.818, 1.662, 7.879], [1.898, 6.442, 7.879], [7.417, 0.07, 7.879], [6.498, 4.849, 7.878], [5.578, 9.631, 7.878], [-1.781, 3.255, 7.877], [-2.703, 8.033, 7.878], [-0.484, 2.552, 8.519], [-1.406, 7.331, 8.523], [4.115, 0.959, 8.523], [3.195, 5.739, 8.524], [2.274, 10.519, 8.524], [7.795, 4.146, 8.521], [6.875, 8.926, 8.522], [0.485, 3.678, 9.15], [-0.44, 8.46, 9.152], [5.081, 2.086, 9.155], [4.162, 6.867, 9.151], [9.678, 0.493, 9.158], [8.762, 5.273, 9.151], [-5.036, 10.053, 9.152], [-2.718, 11.103, 9.719], [2.798, 4.736, 9.723], [1.877, 9.511, 9.719], [7.398, 3.14, 9.719], [6.478, 7.922, 9.72], [-0.878, 1.544, 9.714], [-1.8, 6.325, 9.72], [-3.912, 10.212, 10.293], [1.605, 3.838, 10.293], [0.681, 8.621, 10.294], [6.205, 2.248, 10.295], [5.282, 7.032, 10.295], [10.807, 0.653, 10.293], [-2.995, 5.434, 10.294], [0.299, 1.628, 2.0], [-0.621, 6.408, 2.0], [4.898, 0.035, 2.0], [3.978, 4.815, 2.0], [3.058, 9.595, 2.0], [8.578, 3.222, 2.0], [7.658, 8.001, 2.0], [-1.658, 3.46, 2.441], [-2.578, 8.24, 2.441], [2.942, 1.867, 2.441], [2.022, 6.647, 2.441], [7.541, 0.274, 2.441], [6.621, 5.054, 2.441], [5.701, 9.833, 2.441], [0.004, 0.703, 2.009], [-0.916, 5.483, 2.009], [-1.836, 10.263, 2.009], [3.683, 3.89, 2.009], [2.764, 8.669, 2.009], [8.283, 2.296, 2.009], [7.363, 7.076, 2.009], [10.314, 3.192, 2.192], [-3.484, 7.972, 2.192], [2.035, 1.599, 2.192], [1.115, 6.379, 2.192], [6.634, 0.006, 2.192], [5.714, 4.786, 2.192], [4.794, 9.565, 2.192], [-4.538, 10.847, 11.584], [0.972, 4.467, 11.584], [0.054, 9.257, 11.584], [5.58, 2.885, 11.585], [4.649, 7.672, 11.58], [10.189, 1.291, 11.586], [9.255, 6.073, 11.582], [2.189, 2.429, 10.705], [1.259, 7.211, 10.71], [6.785, 0.839, 10.71], [5.861, 5.624, 10.716], [4.947, 10.395, 10.705], [10.459, 4.023, 10.71], [-3.336, 8.8, 10.706]], "held_atoms": [0, 1, 2, 3, 4, 5, 6, 7, 8, 9, 10, 11, 12, 13, 14, 15, 16, 17, 18, 19, 20, 21, 22, 23, 24, 25, 26, 27, 91, 92, 93, 94, 95, 96, 97, 98, 99, 100, 101, 102, 103, 104, 105, 106, 107, 108, 109, 110, 111, 112, 113, 114, 115, 116, 117, 118], "kicked_atoms": [77], "direction_of_the_kick": [0, 0, 1], "moves_of_over_0.2_Å_by_the_end_of_the_trial_at_12.62_eV": {"O 30": [-0.3, 0.01, 0.2], "O 39": [0.22, 0.06, 0.05], "Si 44": [-0.15, -0.09, 0.17], "O 51": [0.01, -0.28, 0.54], "O 56": [-0.01, -0.18, 0.12], "Si 65": [-0.26, -0.32, 0.4], "O 72": [-0.29, -0.48, 0.7], "O 75": [-0.08, -0.15, 0.11], "O 77": [-0.17, -0.29, 4.63], "O 80": [-0.38, -0.15, -0.19], "Si 84": [0.06, 0.25, 0.04], "Si 87": [-0.07, -0.13, 0.22], "F 119": [-0.33, 0.1, -0.05], "F 122": [0.26, 0.04, 0.24], "F 128": [0.18, 0.04, 0.28], "F 129": [0.16, 0.12, -0.06], "F 132": [0.63, 0.97, 0.56]}}, "run_times": ["r²SCAN relaxation in VASP (133 atoms): 615 s on 32 vCPUs (AMD EPYC).", "single point in VASP (r²SCAN), 6 runs (132 to 133 atoms): 94 to 539 s each on 32 vCPUs (AMD EPYC).", "single points of a free atom or molecule in VASP, in several spin states (r²SCAN) (1 atoms): 37 s on 16 vCPUs (AMD EPYC).", "a leg of a r²SCAN trajectory in VASP, 7 runs (133 atoms): 2,034 to 4,887 s each on 32 vCPUs (AMD EPYC, Intel Xeon).", "single points in VASP (r²SCAN, r²SCAN+rVV10, PBEsol, RPBE), 2 runs (132 to 133 atoms): 133 to 180 s each on 32 vCPUs (AMD EPYC).", "single points of a free atom or molecule in VASP, in several spin states (r²SCAN, r²SCAN+rVV10, PBEsol, RPBE) (1 atoms): 45 s on 16 vCPUs (AMD EPYC).", "r²SCAN single point in VASP, with Bader's charges by critic2 (133 atoms): 224 s on 32 vCPUs (AMD EPYC).", "single points in VASP (r²SCAN, HSE06), 2 runs (132 to 133 atoms): 563 to 617 s each on 32 vCPUs (AMD EPYC).", "single points of a free atom or molecule in VASP, in several spin states (r²SCAN, HSE06) (1 atoms): 55 s on 16 vCPUs (AMD EPYC)."]}